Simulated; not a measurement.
{"formula": "Pd3SbO8", "space_group": "R-3m", "property": "orbital make-up of the electronic states", "method": {"name": "r²SCAN, with Löwdin's projections of the states", "program": "our DFT code", "known_error": "In our tests on 61 crystals, our DFT code and VASP agreed within 0.05 eV on a centre and 1 point on a share nine times in ten, but another choice of orbitals often changes a share by 10 to 60% of itself, and typically moves a centre by 0.1 eV, or by 0.3 for an early metal's d and 0.7 for a metal's p."}, "notes": ["Our DFT code projects the states on free atoms' orbitals, made orthogonal by Löwdin's method, and our own script averages over energy, so counts and shares are approximate.", "A shell's centre is the mean energy of the middle 80% of its filled states, over all its element's atoms, and its marks are the means around their 10% and 90% points. Its count includes its share of the bonds, so a formally empty shell has one too.", "What a shell has below the lowest energy that is counted, as in the 2s bands of N, O and F, is left out, so its count can be short.", "Energies are from the Fermi level, and states are counted down to −12 eV, or −17 for Sb 5s. A shell may have gaps between its marks, so its centre is a mean and needn't be a level. Weight in a distant band can pull a mark far out, and the centre too.", "Densities of states are of both spins, and are converged to about 5%, except beside narrow peaks and in dips. Those at the Fermi level are averaged over about 0.1 eV, so beside a steep edge they take in its tail.", "The rest of the states lies in shells that aren't named, such as most elements' outer s, or in no orbital, as between the atoms. Most metals' empty p shells aren't projected on, so their neighbours' counts and shares take in part of that weight.", "These states are calculated without spin–orbit coupling, which would split Sb 5p.", "The remaining notes are on the crystal's structure and ground state.", "Without a U, r²SCAN can turn an insulating oxide or halide with moments into a metal.", "r²SCAN can give a metal moments that are too large, or that the real one lacks, and can choose the wrong order."], "caution": "The crystal's structure or ground state is in some doubt; see the notes after the results.", "structure": {"cell": {"a": 6.105, "c": 15.142}, "sites": [["Pd", "9d", 0.5, 0, 0.5], ["Sb", "3a", 0, 0, 0], ["O", "6c", 0, 0, 0.2293], ["O", "18h", 0.146, 0.854, 0.0856]], "relaxed_in": "r²SCAN", "starting_structure": "a calculated one, made by putting other elements into a structure from the Materials Project or the Crystallography Open Database and relaxing it with the learned potential PET-OMat"}, "values": {"filled_shells": {"Pd 4d": {"electrons_per_atom": 8.0, "centre_eV": -4.83, "lower_mark_eV": -7.6, "upper_mark_eV": -2.3}, "Sb 5s": {"electrons_per_atom": 0.8, "centre_eV": -9.41, "lower_mark_eV": -10.1, "upper_mark_eV": -4.5}, "Sb 5p": {"electrons_per_atom": 1.0, "centre_eV": -6.4, "lower_mark_eV": -7.9, "upper_mark_eV": -2.7}, "O 2p": {"electrons_per_atom": 4.8, "centre_eV": -4.76, "lower_mark_eV": -7.5, "upper_mark_eV": -2.4}}, "states_at_the_fermi_level_per_eV_per_atom": 0.29, "mean_states_per_eV_per_atom_in_ranges_from_the_fermi_level": {"−1.5 to 0 eV": 0.056, "−0.3 to 0 eV": 0.21, "0 to 0.3 eV": 0.55, "0 to 1.5 eV": 0.61}, "shares_at_the_fermi_level_percent": {"Pd 4d": 45, "O 2p": 45, "Sb 5p": 3, "the rest": 7}, "states_at_the_fermi_level_per_eV_per_atom_of_its_element": {"Pd 4d": 0.52, "Sb 5s": 0.0, "Sb 5p": 0.11, "O 2p": 0.19}}, "ground_state": {"method": "r²SCAN", "program": "our DFT code", "energy_above_hull_meV_per_atom": 109, "magnetic_order": "ferromagnetic", "kind_of_order_is_decided_in_this_method": false}, "notes_on_the_results": {"notes": ["Within 1.5 eV of the Fermi level the density of states, per eV and atom and averaged over about 0.1 eV, is highest (1.19) at +0.40 eV. It stays above half of that from +0.18 to +0.93 eV. Unaveraged, it is under 0.002, as in a gap or a very light band, from about −1.78 to −0.58 eV.", "The remaining notes are on the crystal's structure and ground state.", "The magnetic order is undecided, since the lowest states are too close to rank with confidence.", "The ground state's Fermi level lies about 0.6 eV above a gap of about 1.2 eV, with 1 electron between them for every 12 atoms."]}, "run_times": {"this_property": ["Our DFT code, r²SCAN single point with density of states (12 atoms, 7×7×7 k-mesh, 13×13×13 k-mesh for the density of states, spin-polarised): 38 s on 16 vCPUs (AMD EPYC)."]}}